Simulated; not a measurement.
{"formula": "ScPd8", "space_group": "I4/mmm", "property": "Bader charges", "method": {"name": "r²SCAN, with Bader's analysis of the density", "program": "our DFT code", "known_error": "In our tests on over 100 crystals, our DFT code's and VASP's mean charges of an element differed by 0.01 e in the median, and by about 0.3 e at most, in perchlorates, where our DFT code's match a calculation with all the electrons."}, "notes": ["Sites are numbered by element in the order of the structure's list, and are given only where an element's atoms differ by 0.05 e or more.", "A Bader charge is not an oxidation state: in a salt it's usually smaller, and in an alloy it also counts how the atoms share the space.", "Our own script averages the atoms' charges, and gives any maximum of the density on a bond between two like atoms of a non-metal or metalloid to those atoms.", "Electrons between the atoms, as in an electride, count as an atom's unless the density has a maximum there."], "structure": {"cell": {"a": 8.36, "c": 3.928}, "sites": [["Sc", "2a", 0, 0, 0], ["Pd", "8h", 0.3333, 0.3333, 0], ["Pd", "8i", 0.3326, 0, 0]], "relaxed_in": "r²SCAN", "starting_structure": "a calculated one, made by putting other elements into a structure from the Materials Project or the Crystallography Open Database and relaxing it with the learned potential PET-OMat"}, "values": {"mean_charges_e": {"Sc": 1.67, "Pd": -0.21}, "charges_of_unlike_sites_e": {"Pd1": -0.26, "Pd2": -0.16}, "mean_basin_volumes_Å3": {"Sc": 9.6, "Pd": 16.0}}, "ground_state": {"method": "r²SCAN", "program": "our DFT code", "energy_above_hull_meV_per_atom": 0, "magnetic_order": "none"}, "run_times": {"this_property": ["Our DFT code, r²SCAN single point with Bader charges (9 atoms, 648 k-points): 26 s on 4 vCPUs (AMD EPYC)."]}}